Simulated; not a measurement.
{"formula": "Nb2CAs", "space_group": "P6_3/mmc", "property": "the optical frequencies, with the atoms that move in each", "method": {"name": "lattice dynamics at Γ, starting from the crystal as relaxed in MS2", "program": "VASP 6.6.1", "run_in": "MS2", "as_run": ["VASP calculated the vibrations at Γ from displacements in MS2, for the relaxed crystal."], "in_general": "The harmonic frequencies at the zone centre of the primitive cell are calculated in the ground state's own method and magnetic order, for a metal or an insulator. They leave out the longitudinal shift, anharmonicity and the rest of the zone, so they can't show that a crystal is stable. Against 15 or more crystals' measurements, r²SCAN's and HSE06's highest frequency was typically 2 or 3% off, more if soft. Our DFT code gives the force constants, or VASP the forces on displaced atoms, from which our own scripts take them. The scripts impose the crystal's symmetry and the acoustic sum rule, and find the modes."}, "notes": ["VASP calculated the vibrations at Γ from displacements in MS2, for the relaxed crystal."], "values": {"lowest_optical_vibration_at_Γ_in_cm⁻¹": 114, "highest_vibration_at_Γ_without_the_longitudinal_shift_in_cm⁻¹": 625}, "structure": {"cell": {"a": 3.314, "c": 11.908}, "sites": [["Nb", "4f", "1/3", "2/3", 0.5944], ["C", "2a", 0, 0, 0], ["As", "2c", "1/3", "2/3", 0.25]], "relaxed_in": "MS2", "starting_structure": "a calculated one from the Materials Project"}, "notes_on_the_results": {"notes": ["Optical vibrations at Γ in cm⁻¹, each with the element that has the largest share of its kinetic energy: 114 (×2, 94% Nb), 135 (×2, 67% As), 153 (97% Nb), 191 (61% As), 198 (×2, 100% Nb), 203 (×2, 73% As), 235 (×2, 67% Nb), 260 (71% As), 274 (100% Nb), 290 (61% Nb), 543 (96% C), 543 (97% C), 617 (×2, 94% C), 625 (×2, 94% C).", "Each element's frequency in cm⁻¹, if one of its atoms moved in every primitive cell, all in step, with the other atoms held, as a root mean square over sites and directions: Nb 204, C 581 and As 195. That leaves out the forces between an atom and its own copies, the nearest 3.3 Å away, so an atom that moved alone could be far faster. The root mean square of all the frequencies at Γ, with the three acoustic ones as zero, is 339 cm⁻¹."]}, "run_times": {"this_calculation": ["VASP, MS2 forces in one displaced cell for Γ phonons, 8 runs (8 atoms, 1,125 k-points): 3.4 to 11 min each on 16 vCPUs, summing to 56 min."]}}